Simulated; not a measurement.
{"formula": "Mg3Ga2Sn", "space_group": "P4/mmm", "property": "Mössbauer parameters", "of": {"nucleus": "119Sn"}, "method": {"name": "r²SCAN", "program": "dft", "known_error": "In our tests its isomer shifts missed 27 measured ones by 0.12 mm/s on average, and its splittings were typically a quarter off, and too large for tin(II)."}, "notes": ["The parameters are for atoms at rest. Velocities are for the γ ray of 23.87 keV. The splitting has the sign of eQVzz, for the excited level's tabulated quadrupole moment Q of −132 mb (Stone, IAEA, INDC(NDS)-0833, 2021).", "The isomer shift is against CaSnO₃ or SnO₂, from the density at the nucleus by a straight line that is fitted to the measured shifts of 27 sites. How well it ranks similar crystals hasn't been tested.", "Spin–orbit coupling is left out, which can move the gradients at and beside Sn. In our tests it moved some heavy elements' by next to nothing, and Bi's in Bi₂Se₃ by over half."], "structure": {"cell": {"a": 3.169, "c": 12.102}, "sites": [["Mg", "1a", 0, 0, 0], ["Mg", "2g", 0, 0, 0.3104], ["Ga", "2h", 0.5, 0.5, 0.1572], ["Sn", "1d", 0.5, 0.5, 0.5]], "relaxed_in": "r²SCAN", "starting_structure": "a calculated one from the Alexandria database"}, "values": {"sites": {"Sn": {"isomer_shift_mm_per_s": 2.43, "quadrupole_splitting_mm_per_s": 0.68, "Vzz_1e21_V_per_m2": -8.21, "asymmetry": 0, "Vzz_axis": "along c"}}}, "ground_state": {"method": "r²SCAN", "program": "dft", "energy_above_hull_meV_per_atom": 102, "magnetic_order": "none"}, "notes_on_the_results": {"notes": ["By Löwdin's projections, Sn's valence shell holds 1.70 s and 3.22 p electrons, of which the p orbital along the axis of Vzz holds 1.28 electrons, and the two across it 0.97 each on average. These counts move charge from anions to cations, so they compare only between sites with like neighbours, and to about 0.03 electron. In our tests such counts followed large changes of a gradient, but not always those of about 10%. In a few test crystals an s electron was worth about +3.6 mm/s of shift, and a p electron −0.4."]}, "run_times": {"this_property": ["r²SCAN single point with electric field gradients (6 atoms, 3,240 k-points): 8 s on 16 vCPUs (AMD EPYC).", "r²SCAN single point with electric field gradients (6 atoms, 1,536 k-points): 18 s on 4 vCPUs (AMD EPYC).", "r²SCAN single point (6 atoms, 726 k-points): 12 s on 4 vCPUs (AMD EPYC).", "Together these used 4.1 vCPU-minutes."]}}